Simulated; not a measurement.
{"formula": "Sr(VO)2(AsO4)2", "space_group": "P2_12_12_1", "property": "surface energy and band edges", "of": {"face": "(0 1 1)", "terminations": ["O3As (out of O5As), with O at 0.21 Å, As (out of OAs2) at 0.34 Å and O at 0.87 Å beneath it as cut", "OAs (out of OAs2), with 2 O (out of O5As) at 0.35 Å and OAs at 0.65 Å beneath it as cut"]}, "method": {"name": "r²SCAN+U (U = 1 eV on V) on a slab, with HSE06 for the band edges that are marked so", "program": "dft", "known_error": "Magnets with a gap are untested, and on ten faces of other crystals ionisation energies were on average 0.8 eV too low in r²SCAN and 0.4 eV off in HSE06, and up to 1.7 and 1.1 too low. No slab in those tests had a U."}, "notes": ["The slab was started in the crystal's magnetic order, and no other was tried at the face.", "The band edges are the crystal's own, and leave out the face's states in the gap, which either side may hold.", "The moments are sizes, for each element's outermost atoms, however deep those lie. Each is within a sphere whose radius is about 0.4 of its atom's shortest bond, so a change in that bond at the face changes the value by that alone.", "The cut isn't flat, but goes round some atoms.", "The cut breaks 4.6 As–O (1.68 to 1.70 Å), 4.6 V–O (2.01 to 2.08 Å) and 3.4 Sr–O (2.54 to 2.89 Å) bonds per nm², besides 1.1 Sr–O (3.42 Å) contacts, for the two new faces together.", "The slab's two sides differ, so its energy and stress are their means, and any pair of numbers is in the order of the terminations.", "The slab is bare and stoichiometric. A learned potential (PET-OMat) chose its cut and starting positions, from which r²SCAN+U relaxed it, with its middle held. A reconstruction may have been missed.", "The remaining notes are on the crystal's structure and ground state.", "r²SCAN+U can choose the wrong magnetic order, or give one to a crystal that really has none.", "A U can give moments to a compound with one d electron that really has none, as it does the metal SrVO₃, and VO₂, whose ions really pair."], "caution": "Some of these results are doubtful; see the notes after them.", "structure": {"cell": {"a": 4.909, "b": 12.552, "c": 12.735}, "sites": [["Sr", "4a", 0.2424, 0.0056, 0.2674], ["V", "4a", 0.004, 0.8473, 0.0066], ["V", "4a", 0.2241, 0.2427, 0.0971], ["As", "4a", 0.0447, 0.4675, 0.9983], ["As", "4a", 0.2371, 0.2619, 0.7193], ["O", "4a", 0.0197, 0.1868, 0.223], ["O", "4a", 0.0216, 0.2018, 0.8029], ["O", "4a", 0.0186, 0.7132, 0.4892], ["O", "4a", 0.095, 0.3943, 0.1096], ["O", "4a", 0.0912, 0.8988, 0.6042], ["O", "4a", 0.1032, 0.3653, 0.6506], ["O", "4a", 0.1712, 0.8463, 0.1465], ["O", "4a", 0.1701, 0.4802, 0.4475], ["O", "4a", 0.1777, 0.0583, 0.4554], ["O", "4a", 0.2405, 0.7311, 0.968]], "relaxed_in": "r²SCAN+U (U = 1 eV on V)", "starting_structure": "a calculated one from the Materials Project", "slab": {"atoms": 180, "thickness_A": 26.8, "surface_cell": {"a": 4.91, "b": 17.88, "gamma": 90.0}}}, "values": {"mean_surface_energy_J_per_m2": 0.83, "ionisation_energy_eV": [6.28, 6.73], "electron_affinity_eV": [4.87, 5.32], "ionisation_energy_hse06_eV": [7.31, 7.77], "electron_affinity_hse06_eV": [4.37, 4.82], "empty_surface_states_below_conduction_bottom_eV": 0.36, "mean_tensile_surface_stress_averaged_over_directions_N_per_m": 0.3, "outer_atoms_move_out_from_slab_middle_A": [{"As": -0.04, "O": {"least": -0.31, "greatest": -0.16}}, {"O": -0.1, "As": 0.27}], "moment_within_spheres_of_topmost_atoms_μB": [{"V": 0.0}, {"V": 0.0}], "their_moment_within_spheres_in_the_crystal_μB": [{"V": 0.76}, {"V": 0.76}]}, "ground_state": {"method": "r²SCAN+U", "program": "dft", "energy_above_hull_meV_per_atom": 0, "magnetic_order": "antiferromagnetic", "kind_of_order_is_decided_in_this_method": false}, "notes_on_the_results": {"notes": ["Those differ slightly, which adds to the error of any difference between the runs, and can by itself fail a check.", "Relaxing moves O atoms by up to 1.7 Å, so the values are of a face that has rearranged, and may no longer end as it was cut.", "In HSE06 the crystal and the slab may have their open shells in different states, so its band edges are less sure.", "The surface stress isn't converged with thickness: a thinner slab gives 0.5 N/m.", "In the slab's middle, the orbitals that have a U started from the crystal's own filling. Near its faces they went on from a thinner slab's, which had started from that too. The free atoms were slightly shaken. Some or all of the outer V ions ended in another filling than the crystal's. The outer ions' other fillings weren't searched, and one may lie lower.", "Another cut of this face, which the learned potential puts about as low or lower, wasn't calculated to the end or failed a check.", "The remaining notes are on the crystal's structure and ground state.", "The magnetic order is undecided, since the lowest states are too close to rank with confidence.", "The gap depends on the order: in r²SCAN+U and on the same k-points, another state, with a net moment of 2.0 μB per formula unit, has a gap that is 0.07 eV narrower."]}, "run_times": {"this_property": ["The learned potential PET-OMat, first guess at the structure, which DFT may not use (60 atoms): 18 s on 4 vCPUs (AMD EPYC).", "The learned potential PET-OMat, screening and relaxations of candidate slabs, 6 runs: from 7 s (at most 96 atoms) to 18 min (at most 200 atoms, 10 faces) on 16 vCPUs, summing to 31 min.", "r²SCAN+U single point, 15 runs (spin-polarised): from 37 s (60 atoms, 10 k-points, cell with vacuum) to 77 min (180 atoms, 10 k-points, cell with vacuum) on 16 vCPUs, summing to 2.7 h.", "r²SCAN+U single point, 4 runs (spin-polarised, cell with vacuum): from 28 min (120 atoms, 60 k-points) to 86 min (180 atoms, 48 k-points) on 32 vCPUs (Intel Xeon), summing to 3.7 h.", "r²SCAN+U relaxation in a fixed cell, 7 runs (spin-polarised): from 60 s (60 atoms, 20 k-points, 6 steps) to 6.3 min (120 atoms, 4 k-points, cell with vacuum, 11 steps) on 16 vCPUs, summing to 25 min.", "r²SCAN+U relaxation in a fixed cell (180 atoms, 10 k-points, spin-polarised, cell with vacuum, 10 steps): 29 min on 32 vCPUs (Intel Xeon).", "r²SCAN+U single point (180 atoms, 10 k-points, spin-polarised, cell with vacuum): 48 min on 32 vCPUs (Intel Xeon).", "r²SCAN+U single point with band energies, 2 runs (12 k-points, spin-polarised): 19 s (60 atoms, bands at 1 k-point) and 13 min (180 atoms, bands at 22 k-points, cell with vacuum) on 16 vCPUs (AMD EPYC).", "HSE06 single point with band energies (60 atoms, 8 k-points, bands at 1 k-point, spin-polarised): 2.5 min on 32 vCPUs (Intel Xeon).", "HSE06 single point (120 atoms, 4 k-points, spin-polarised, cell with vacuum): 3.6 h on 32 vCPUs (Intel Xeon).", "Together these used 340 vCPU-hours.", "These runs were for 6 cuts of its faces together."]}}